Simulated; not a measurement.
{"formula": "CaB9N", "space_group": "R-3m", "property": "electric field gradients and quadrupole couplings", "method": {"name": "r²SCAN", "program": "dft", "known_error": "In our tests on 74 crystals, 83 quadrupole couplings of various elements lay typically 10% from the measured ones, and within 25% four times in five, though small ones can be far off."}, "notes": ["The gradients are for atoms at rest. Vzz is the tensor's principal value of largest size. A coupling is the size of eQVzz/h, for the isotope's tabulated quadrupole moment Q (Stone, IAEA, INDC(NDS)-0833, 2021). A site's number counts its element's sites in the structure's order."], "structure": {"cell": {"a": 5.541, "c": 20.444}, "sites": [["Ca", "6c", 0, 0, 0.2006], ["B", "18h", 0.1034, 0.8966, 0.5362], ["B", "18h", 0.1074, 0.8926, 0.0681], ["B", "18h", 0.1564, 0.8436, 0.6808], ["N", "6c", 0, 0, 0.3103]], "relaxed_in": "r²SCAN", "starting_structure": "a guess, made by putting other elements into another crystal's structure, and relaxing or resizing it with learned potentials"}, "values": {"sites": {"Ca": {"Vzz_1e21_V_per_m2": -3.63, "asymmetry": 0.0, "isotope": "43Ca", "quadrupole_coupling_size_MHz": 3.58, "highest_NQR_line_MHz": 0.768}, "B1": {"Vzz_1e21_V_per_m2": -1.03, "asymmetry": 0.25, "Vzz_axis": "at 42° to its shortest bond (to B)", "isotope": "11B", "quadrupole_coupling_size_MHz": 1.01, "highest_NQR_line_MHz": 0.509}, "B2": {"Vzz_1e21_V_per_m2": -0.83, "asymmetry": 0.13, "Vzz_axis": "towards a neighbouring B", "isotope": "11B", "quadrupole_coupling_size_MHz": 0.81, "highest_NQR_line_MHz": 0.406}, "B3": {"Vzz_1e21_V_per_m2": 0.34, "asymmetry": 0.55, "Vzz_axis": "at 88° to its shortest bond (to N)", "isotope": "11B", "quadrupole_coupling_size_MHz": 0.33, "highest_NQR_line_MHz": 0.173}, "N": {"Vzz_1e21_V_per_m2": -6.8, "asymmetry": 0.0, "isotope": "14N", "quadrupole_coupling_size_MHz": 3.36, "highest_NQR_line_MHz": 2.52}}}, "ground_state": {"method": "r²SCAN", "program": "dft", "energy_above_hull_meV_per_atom": 0, "magnetic_order": "none"}, "notes_on_the_results": {"notes": ["By Löwdin's projections, B1's p orbital along the axis of Vzz holds 0.91 electrons, and the two across it 0.77 each on average; B2's p orbital along the axis of Vzz holds 0.91 electrons, and the two across it 0.77 each on average; B3's p orbital along the axis of Vzz holds 0.75 electrons, and the two across it 0.74 each on average. These counts move charge from anions to cations, so they compare only between sites with like neighbours, and to about 0.03 electron. In our tests an imbalance of under 0.2 electron followed the gradient poorly.", "The remaining notes are on the crystal's structure and ground state.", "At its size, the gap in r²SCAN is typically 20 to 40% too narrow, by our tests, and can be under half the real one."]}, "run_times": {"this_property": ["r²SCAN single point with electric field gradients (22 atoms, 245 k-points): 8 s on 4 vCPUs (AMD EPYC).", "r²SCAN single point (22 atoms, 245 k-points): 12 s on 4 vCPUs (AMD EPYC).", "Together these used 80 vCPU-seconds."]}}